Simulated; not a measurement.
{"formula": "CaLa2Rh4Ga3", "space_group": "P-4m2", "property": "plasma frequency and Fermi velocity", "method": {"name": "r²SCAN", "program": "The DFT code and BoltzTraP2 26.3.1", "known_error": "In our tests on 28 metals, its plasma frequencies missed the measured ones by 13% in the median and were mostly too high, most of all in the magnets Fe and FeSn, at 1.7 and 2.6 times the measured."}, "notes": ["BoltzTraP2 interpolated the bands from 105 irreducible k-points. The sums over the Fermi surface are at 300 K, without spin–orbit coupling. The plasma frequency is Drude's, unscreened. All electrons are taken to have one mean free path λ, which isn't calculated. Correlations that make electrons heavier are left out."], "values": {"plasma_frequency_eV": 3.01, "rms_fermi_velocity_1e5_m_per_s": 3.95, "resistivity_times_mean_free_path_1e-16_ohm_m2": 22.7, "lowest_plasma_frequency_eV": 2.78, "highest_plasma_frequency_eV": 3.41, "resistivity_times_mean_free_path_along_best_axis_1e-16_ohm_m2": 19.9, "resistivity_times_mean_free_path_along_worst_axis_1e-16_ohm_m2": 24.4}, "structure": {"cell": {"a": 4.309, "c": 10.765}, "sites": [["Ca", "1a", 0, 0, 0], ["La", "2g", 0, 0.5, 0.2732], ["Rh", "1c", 0.5, 0.5, 0.5], ["Rh", "1d", 0, 0, 0.5], ["Rh", "2g", 0, 0.5, 0.8459], ["Ga", "1b", 0.5, 0.5, 0], ["Ga", "2g", 0, 0.5, 0.6134]], "relaxed_in": "r²SCAN", "starting_structure": "a calculated one from the Alexandria database"}, "ground_state": {"method": "r²SCAN", "program": "dft", "energy_above_hull_meV_per_atom": 60, "magnetic_order": "none"}, "notes_on_the_results": {"notes": ["The plasma frequency is 2.78 eV in the ab plane and 3.41 along c, with a root mean square of 3.01. On their own k-mesh, these sums have 0.44 states per eV and atom at the Fermi level.", "The resistivity times λ is 24.4 × 10⁻¹⁶ Ω m² in the ab plane and 19.9 along c, with a harmonic mean of 22.7."]}, "run_times": {"this_property": ["r²SCAN single point with band energies (10 atoms, 256 k-points, bands at 50 k-points): 33 s on 4 vCPUs (AMD EPYC).", "r²SCAN single point with band energies, 2 runs (10 atoms, 256 k-points): 17 s (bands at 105 k-points) and 42 s (bands at 320 k-points) on 16 vCPUs (AMD EPYC).", "BoltzTraP2, band interpolation and Boltzmann transport, 2 runs (10 atoms, 8 bands): 3 s (50 irreducible k-points) and 4 s (105 irreducible k-points) on 4 vCPUs (AMD EPYC).", "Together these used 18 vCPU-minutes."]}}